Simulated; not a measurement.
{"formula": "KZnPO4", "space_group": "Pna2_1", "property": "refractive index and optical absorption", "method": {"name": "r²SCAN by independent particles, moved to HSE06's gap, without excitons, local fields, phonons or spin–orbit coupling", "program": "dft", "known_error": "In our tests on 54 crystals with direct gaps over 1.2 eV, it missed the refractive index measured below the gap by 3% on average, while Abbe numbers were about a quarter too high, and absorption near the edge was often only half the measured."}, "notes": ["The onsets share the error of HSE06's gap. In our tests on 19 crystals other than halides to which it gave over 6 eV, HSE06 missed the measured gap, mostly an edge of absorption, by 0.65 eV on average, and was usually too narrow.", "The remaining notes are on the crystal's structure and ground state.", "A real form can lie above another if it is made at high pressure or temperature. DFT can also misrank two forms, as r²SCAN puts rutile above anatase, and hcp Co above bcc.", "The gap in r²SCAN is typically 20 to 30% too narrow, by our tests."], "structure": {"cell": {"a": 8.513, "b": 8.991, "c": 5.305}, "sites": [["K", "4a", 0.0029, 0.236, 0], ["Zn", "4a", 0.1965, 0.5845, 0.0092], ["P", "4a", 0.2087, 0.4238, 0.506], ["O", "4a", 0.0303, 0.4214, 0.48], ["O", "4a", 0.2178, 0.9366, 0.7398], ["O", "4a", 0.235, 0.7815, 0.1404], ["O", "4a", 0.2375, 0.0592, 0.1637]], "relaxed_in": "r²SCAN", "starting_structure": "a calculated one from the Materials Project"}, "values": {"refractive_index_at_long_wavelengths": 1.57, "electronic_permittivity": 2.46, "refractive_index_at_589_nm": 1.58, "refractive_index_at_589_nm_by_polarisation": {"along a": 1.57, "along b": 1.58, "along c": 1.59}, "birefringence_at_long_wavelengths": 0.012, "birefringence_at_589_nm": 0.013, "abbe_number": 72, "onset_of_direct_absorption_at_1_per_μm_eV": 6.87, "onset_above_band_gap_eV": 0.83, "onset_of_direct_absorption_at_10_per_μm_eV": 7.44, "direct_absorption_at_589_nm_per_μm": 0, "efficiency_of_an_ideal_solar_cell_0.5_μm_thick_by_direct_absorption_percent": 0.0}, "ground_state": {"method": "r²SCAN", "program": "dft", "energy_above_hull_meV_per_atom": 10, "magnetic_order": "none"}, "notes_on_the_results": {"notes": ["Every transition is moved up by 1.27 eV, which makes the least direct gap 6.06 eV, as in HSE06. That is also its band gap, to within 0.02 eV.", "The transition across r²SCAN's least direct gap, at Γ, is forbidden or nearly so: its Kane energy 2|p|²/m is under 0.01 eV. The first transition at that point whose mean Kane energy is 1 eV or more lies 0.90 eV higher.", "Direct absorption that is under 1 per μm, but can still matter in a thick piece, begins at the least direct gap of 6.06 eV.", "The polarisations' onsets lie close together: their spread, from where one reaches 1 per μm to where all do, is 0.05 eV.", "Up to 13 eV, the mean ε₂, smoothed, has peaks of 1.3 at 8.6 eV, 1.2 at 9.7 eV, 2.3 at 10.8 eV and 2.5 at 12.3 eV.", "The remaining notes are on the crystal's structure and ground state.", "The crystal lies 10 meV per atom above another structure of this formula, one from the Materials Project in space group P6_3."]}, "run_times": {"this_property": ["HSE06 single point with band energies (28 atoms, 16 k-points, bands at 2 k-points): 61 s on 16 vCPUs (AMD EPYC).", "r²SCAN single point with independent-particle optics, 2 runs (28 atoms, 54 k-points): 52 s (1 k-point for the optics, 54 empty bands) and 15 min (86 empty bands) on 4 vCPUs (AMD EPYC).", "Together these used 80 vCPU-minutes."]}}